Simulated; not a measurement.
{"material": "amorphous Si₆₁B₃₉ oxide", "family": "silicate glasses and oxynitrides", "design": {"base": "Si", "second": "B", "second_percent": 39, "third": null, "third_percent": 0, "fourth": null, "fourth_percent": 0, "nitrogen": 0}, "nominal_atomic_percent": {"B": 13.9, "O": 64.35, "Si": 21.75}, "method": "One cell of this glass, which learned potentials quenched from the melt and DFT then relaxed. One cell's values scatter about the glass's. Springs kept the hot anions from pairing. So fast a quench leaves more disorder than a real glass has, and the composition may really crystallise or unmix. VASP then calculated the cells in r²SCAN+rVV10 at one k-point, without spin. A learned potential proposes how the ions follow a strain or a field, and directions in which it slides are pinned. That can leave one cell's modulus a fifth too high. The moduli are Voigt's averages, an upper bound. Neighbours are counted within 1.32 times the cation's usual distance to its three nearest anions, and their means are over the cations. The mean bond length averages each kind of bond's median. The formation energy is from the elements' crystals and molecules, with no correction. The electrons' responses are plain r²SCAN's. The spectrum is of independent electrons on a finer mesh, with the empty bands raised by HSE06's shift. Tauc's line is fitted where α is 30,000 to 200,000 per cm, and no gap is given where it ends well below the cells' lowest transitions. The index is at 633 nm, from ε∞ in a finite field, with that spectrum's dispersion.", "check_against_measurements": {"summary": "Against measurements on dense films and bulk glasses of oxides and oxynitrides, this method's mean error, and its root-mean-square error in a change, were: density 1% low and 5% (45 cases); Young's modulus 18% low and 21% (29 cases); index 1% high and 3% (34 cases); dielectric constant κ 3% low and 37% (76 cases); Tauc gap 13% low and 23% (31 cases, and 1 with no value). Over amorphous materials of all sorts, they were 1% high and 2% for 50 bond lengths, and 1% high and 13% for 53 coordination numbers. No formation energy or thermal conductivity was compared.", "properties": {"density": {"bar": "met", "least_change_taken_as_resolved": "12%"}, "Young's modulus": {"bar": "missed, with an error in a change of 21% (23% among films), against a bar of 11% and 64% for predicting no change", "least_change_taken_as_resolved": "26%"}, "refractive index": {"bar": "missed, with an error in a change of 4.1% among films, against a bar of 3.5% and 19% for predicting no change", "least_change_taken_as_resolved": "7%"}, "dielectric constant κ": {"bar": "missed, with an error in a change of 37% (45% among films), against a bar of 15% and 90% for predicting no change", "least_change_taken_as_resolved": "45%"}, "Tauc gap": {"bar": "missed, with an error in a change of 23%, against a bar of 9% and 39% for predicting no change", "least_change_taken_as_resolved": "26%"}, "mean bond length": {"bar": "missed, with an error in a change of 2.7% among films, against a bar of 2% and 22% for predicting no change", "least_change_taken_as_resolved": "4%"}, "mean coordination number": {"bar": "missed, with an error in a change of 13% (15% among films), against a bar of 10% and 69% for predicting no change", "least_change_taken_as_resolved": "17%"}}}, "atoms_in_the_cell": {"B": 14, "O": 65, "Si": 22}, "density_g_per_cm3": 2.096, "youngs_modulus_gpa": 48.211, "mean_coordination": 3.611, "mean_bond_length_angstrom": 1.536, "formation_energy_ev_per_atom": -2.826, "static_dielectric_constant": 3.694, "refractive_index": 1.464, "tauc_gap_ev": 8.237, "bulk_modulus_gpa": 30.753, "shear_modulus_gpa": 19.46, "electronic_dielectric_constant": 2.121, "hse06_gap_between_levels_at_gamma_ev": 7.448, "failures": [], "structure_from_the_learned_potential": {"cubic_cell_side_angstrom": 11.256, "positions_angstrom": {"B": [[7.946, 7.516, 7.961], [8.509, 4.498, 2.217], [6.112, 1.72, 5.322], [3.449, 10.478, 6.817], [8.055, 2.367, 3.552], [6.09, 9.293, 1.42], [2.059, 2.297, 7.473], [1.886, 8.905, 3.024], [7.515, 7.501, 0.951], [1.188, 5.097, 1.387], [2.23, 5.171, 3.582], [11.129, 4.749, 4.48], [0.578, 9.59, 10.196], [3.078, 7.944, 7.146]], "O": [[0.837, 10.931, 10.132], [5.726, 0.331, 9.988], [6.869, 10.103, 0.614], [0.68, 8.396, 3.394], [3.104, 0.125, 5.853], [1.122, 8.812, 11.164], [2.746, 6.926, 6.295], [6.103, 0.431, 5.798], [10.67, 1.092, 5.68], [5.106, 6.968, 5.272], [3.512, 7.642, 8.396], [2.242, 4.894, 2.251], [3.348, 2.64, 7.734], [2.541, 8.251, 2.025], [7.203, 6.354, 0.287], [3.902, 9.62, 10.133], [10.415, 10.56, 3.153], [2.969, 9.213, 6.659], [4.214, 10.889, 7.869], [8.533, 10.857, 5.296], [11.047, 3.374, 4.48], [3.243, 7.24, 10.967], [4.927, 9.832, 1.897], [6.596, 10.96, 3.393], [3.404, 5.312, 4.236], [10.972, 9.028, 9.291], [3.233, 0.825, 10.042], [10.058, 2.627, 10.78], [5.466, 1.144, 1.37], [7.133, 2.141, 4.524], [8.29, 3.69, 3.29], [4.326, 4.84, 6.659], [8.625, 8.259, 0.63], [5.517, 2.855, 10.621], [1.561, 1.297, 4.141], [4.078, 0.645, 3.465], [5.087, 2.563, 5.622], [5.659, 7.778, 9.953], [10.998, 1.51, 1.73], [1.039, 6.31, 0.788], [8.587, 9.964, 9.831], [1.333, 1.558, 8.366], [1.319, 2.164, 10.971], [8.783, 5.83, 2.46], [8.428, 4.028, 0.955], [9.476, 8.062, 3.774], [7.679, 1.61, 0.031], [1.464, 2.728, 6.327], [2.357, 10.025, 3.63], [10.038, 5.538, 4.729], [7.981, 6.859, 9.15], [10.817, 9.664, 5.495], [7.857, 3.635, 9.666], [7.61, 6.615, 4.703], [8.906, 8.443, 7.669], [0.292, 4.09, 1.159], [9.836, 10.834, 7.648], [6.915, 7.261, 7.118], [6.507, 8.039, 1.744], [5.799, 5.247, 9.563], [6.593, 9.094, 5.243], [9.38, 10.868, 0.885], [8.708, 1.353, 2.905], [5.874, 3.16, 7.988], [1.051, 5.38, 4.247]], "Si": [[0.554, 2.103, 5.146], [8.51, 2.978, 10.993], [9.848, 0.458, 2.181], [6.987, 10.621, 4.935], [6.581, 7.509, 5.551], [4.076, 8.049, 9.85], [9.966, 10.944, 6.041], [9.593, 9.568, 8.626], [5.246, 0.044, 2.531], [6.243, 3.705, 9.448], [8.406, 9.813, 0.171], [4.304, 11.035, 9.476], [2.746, 0.192, 4.269], [10.64, 9.168, 3.957], [1.658, 1.042, 9.875], [3.881, 5.983, 5.622], [0.041, 2.605, 0.571], [1.972, 7.639, 0.631], [6.069, 1.417, 11.155], [9.014, 6.511, 3.933], [4.623, 3.296, 6.977], [6.665, 6.513, 10.03]]}}, "structure_relaxed_by_dft": {"cubic_cell_side_angstrom": 11.275, "positions_angstrom": {"B": [[7.95, 7.554, 7.992], [8.488, 4.523, 2.194], [6.121, 1.734, 5.324], [3.424, 10.509, 6.843], [8.07, 2.376, 3.551], [6.134, 9.263, 1.468], [2.06, 2.299, 7.478], [1.889, 8.919, 3.027], [7.581, 7.49, 1.004], [1.192, 5.103, 1.378], [2.245, 5.188, 3.571], [11.148, 4.736, 4.457], [0.582, 9.617, 10.217], [3.069, 7.968, 7.17]], "O": [[0.849, 10.958, 10.17], [5.746, 0.324, 9.992], [6.876, 10.058, 0.606], [0.689, 8.404, 3.42], [3.097, 0.117, 5.851], [1.102, 8.831, 11.194], [2.759, 6.967, 6.287], [6.125, 0.444, 5.804], [10.712, 1.068, 5.673], [5.125, 6.998, 5.288], [3.553, 7.639, 8.398], [2.251, 4.917, 2.238], [3.348, 2.659, 7.73], [2.532, 8.267, 2.016], [7.216, 6.377, 0.306], [3.903, 9.64, 10.123], [10.452, 10.573, 3.161], [2.897, 9.254, 6.744], [4.221, 10.932, 7.869], [8.553, 10.891, 5.305], [11.056, 3.36, 4.478], [3.222, 7.265, 10.968], [4.965, 9.8, 1.943], [6.623, 10.995, 3.396], [3.416, 5.366, 4.224], [11.007, 9.064, 9.292], [3.246, 0.826, 10.054], [10.067, 2.62, 10.816], [5.456, 1.095, 1.349], [7.131, 2.168, 4.513], [8.299, 3.695, 3.256], [4.32, 4.86, 6.647], [8.679, 8.26, 0.654], [5.523, 2.846, 10.632], [1.572, 1.302, 4.129], [4.095, 0.622, 3.47], [5.088, 2.567, 5.634], [5.658, 7.79, 10.002], [11.018, 1.502, 1.729], [1.03, 6.32, 0.781], [8.625, 9.978, 9.865], [1.35, 1.548, 8.378], [1.318, 2.168, 10.984], [8.729, 5.867, 2.452], [8.429, 4.062, 0.926], [9.491, 8.078, 3.76], [7.68, 1.618, 0.061], [1.458, 2.717, 6.328], [2.358, 10.043, 3.63], [10.055, 5.537, 4.67], [7.976, 6.894, 9.182], [10.817, 9.661, 5.51], [7.863, 3.606, 9.672], [7.647, 6.64, 4.753], [8.924, 8.465, 7.697], [0.298, 4.088, 1.162], [9.849, 10.861, 7.662], [6.914, 7.316, 7.146], [6.598, 8.034, 1.837], [5.826, 5.254, 9.61], [6.614, 9.123, 5.243], [9.368, 10.887, 0.911], [8.743, 1.352, 2.936], [5.867, 3.192, 7.999], [1.063, 5.348, 4.242]], "Si": [[0.559, 2.097, 5.139], [8.518, 2.979, 11.013], [9.868, 0.454, 2.196], [7.009, 10.651, 4.94], [6.599, 7.542, 5.572], [4.079, 8.064, 9.861], [9.985, 10.958, 6.053], [9.618, 9.593, 8.644], [5.26, 0.017, 2.535], [6.248, 3.71, 9.465], [8.429, 9.809, 0.184], [4.317, 11.057, 9.478], [2.751, 0.189, 4.266], [10.66, 9.176, 3.964], [1.668, 1.044, 9.892], [3.892, 6.018, 5.618], [0.043, 2.604, 0.575], [1.957, 7.655, 0.623], [6.074, 1.406, 11.169], [9.018, 6.531, 3.927], [4.622, 3.318, 6.977], [6.674, 6.534, 10.076]]}}, "run_times": ["melt and quench on the learned potential PET-MAD-S 1.6 (with VASP's single points, to correct its pressure), 6 runs (101 atoms): 6,829 to 8,253 s each on 4 vCPUs (AMD EPYC).", "r²SCAN+rVV10 relaxation in VASP, 6 runs (101 atoms): 195 to 372 s each on 16 vCPUs (AMD EPYC, Intel Xeon).", "r²SCAN response to a field in VASP, 4 runs (101 atoms): 624 to 1,955 s each on 16 vCPUs (AMD EPYC, Intel Xeon).", "r²SCAN response to a field in VASP (again, by damped steps, as the Born charges had missed their sum rule), 3 runs (101 atoms): 1,307 to 2,708 s each on 16 vCPUs (AMD EPYC).", "r²SCAN+rVV10 force constants in VASP, 4 runs (101 atoms): 436 to 773 s each on 16 vCPUs (AMD EPYC, Intel Xeon).", "r²SCAN+rVV10 elastic constants in VASP, 6 runs (101 atoms): 691 to 1,193 s each on 16 vCPUs (AMD EPYC).", "HSE06 levels in VASP, 4 runs (101 atoms): 136 to 221 s each on 16 vCPUs (AMD EPYC).", "r²SCAN optical spectrum in VASP, 4 runs (101 atoms): 351 to 750 s each on 16 vCPUs (AMD EPYC, Intel Xeon)."]}